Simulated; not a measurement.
{"material": "Mg(0001) on CoSi₂(111) (fluorite structure)", "family": "metal films on ceramics with which they would react", "design": {"metal": "Mg(0001)", "substrate": "CoSi2(111)"}, "interface": "Mg(0001) on CoSi₂(111) (fluorite structure)", "metal_structure": "hcp", "model": "A clean film on a clean face, at 0 K. It is strained to a common cell with at least six of its atoms to a layer, and never to a smaller one or a multiple of that, even where the two lattices match, so it usually meets the face at many different sites. The work of adhesion is the work to part them, or twice the metal's surface energy if that is less. The contact angle follows from it by the Young–Dupré equation.", "method": "r²SCAN+rVV10 with PAW at 450 eV, in the DFT code. The learned potential PET-MAD searched for the face's reconstruction and the film's placing, and DFT relaxed the lowest that it found, with the ceramic's lower half held and the film's outer layers rigid. There is no dipole correction. Each material's crystal and surface energy, and an insulator's band edges, were calculated once beforehand, and aren't among this design's timed runs.", "check_against_measurements": {"summary": "This method failed its check. On 45 pairs that would react, changes in the work of adhesion were 1.3 J/m² from those of liquid drops, mostly read at second hand, where 0.45 was allowed and predicting none gives 0.94. Under half of the large changes had the right sign. The drops' works were divided by 0.78, for temperature. A real drop lies on the products of its reaction, while this film lies on the unreacted crystal. The angle was not scored, and the height and any barrier are unchecked.", "properties": {}}, "caution": "Some of these results are doubtful; see the notes after them.", "work_of_adhesion_J_per_m2": 1.33, "work_to_part_J_per_m2": 2.21, "work_to_part_before_sides_relax_J_per_m2": 2.62, "work_to_part_by_PET_MAD_J_per_m2": 1.62, "given_back_as_sides_relax_J_per_m2": {"film": 0.27, "ceramic": 0.13}, "contact_angle_degrees": 0, "metal_surface_energy_J_per_m2": 0.66, "ceramic_surface_energy_mean_of_both_faces_J_per_m2": 1.98, "first_layer_above_highest_ceramic_atom_angstrom": 1.96, "first_layer_to_nearest_ceramic_atom": {"Mg–Si": {"least_angstrom": 2.57, "mean_angstrom": 2.67, "film_atoms": 13, "film_atoms_near_the_least": 13, "near_means_within_angstrom": 0.35}, "Mg–Co": {"least_angstrom": 2.66, "mean_angstrom": 2.85, "film_atoms": 13, "film_atoms_near_the_least": 12, "near_means_within_angstrom": 0.35}}, "in_the_top_angstrom_of_a_cell_of_the_bare_face": "1 Si and 1 Co", "area_angstrom2": 109.8, "film_principal_strains": [-0.0192, -0.0192], "angle_as_laid_between_film_shortest_in_plane_bond_and_face_shortest_repeat_degrees": 13.9, "k_mesh": [3, 3, 1], "crystals": ["CoSi₂ is indexed in Fm-3m, with a = 5.308 Å, as DFT relaxed it. It started from the Crystallography Open Database's entry 1008148, which PET-MAD relaxed first."], "structure_relaxed_by_PET_MAD": {"cell_angstrom": [[5.63, 9.751, 0.0], [-11.259, 0.0, 0.0], [0.0, 0.0, 28.266]], "elements": ["Si", "Si", "Si", "Si", "Si", "Si", "Si", "Si", "Si", "Co", "Co", "Co", "Co", "Co", "Co", "Co", "Co", "Co", "Si", "Si", "Si", "Si", "Si", "Si", "Si", "Si", "Si", "Si", "Si", "Si", "Si", "Si", "Si", "Si", "Si", "Si", "Co", "Co", "Co", "Co", "Co", "Co", "Co", "Co", "Co", "Si", "Si", "Si", "Si", "Si", "Si", "Si", "Si", "Si", "Si", "Si", "Si", "Si", "Si", "Si", "Si", "Si", "Si", "Co", "Co", "Co", "Co", "Co", "Co", "Co", "Co", "Co", "Si", "Si", "Si", "Si", "Si", "Si", "Si", "Si", "Si", "Mg", "Mg", "Mg", "Mg", "Mg", "Mg", "Mg", "Mg", "Mg", "Mg", "Mg", "Mg", "Mg", "Mg", "Mg", "Mg", "Mg", "Mg", "Mg", "Mg", "Mg", "Mg", "Mg", "Mg", "Mg", "Mg", "Mg", "Mg", "Mg", "Mg", "Mg", "Mg", "Mg", "Mg", "Mg", "Mg", "Mg", "Mg", "Mg", "Mg", "Mg", "Mg", "Mg", "Mg", "Mg", "Mg", "Mg", "Mg", "Mg", "Mg", "Mg", "Mg"], "positions_angstrom": [[-3.748, 2.173, 5.5], [-1.872, 5.423, 5.5], [0.005, 8.673, 5.5], [0.005, 2.173, 5.5], [1.881, 5.423, 5.5], [3.758, 8.673, 5.5], [-7.501, 2.173, 5.5], [-5.625, 5.423, 5.5], [-3.748, 8.673, 5.5], [-5.623, 1.09, 6.154], [-3.746, 4.341, 6.154], [-1.869, 7.591, 6.154], [-1.869, 1.09, 6.154], [0.007, 4.341, 6.154], [1.884, 7.591, 6.154], [-9.376, 1.09, 6.154], [-7.499, 4.341, 6.154], [-5.623, 7.591, 6.154], [-7.498, 0.007, 6.939], [-5.622, 3.257, 6.939], [-3.745, 6.508, 6.939], [-3.745, 0.007, 6.939], [-1.869, 3.257, 6.939], [0.008, 6.508, 6.939], [-11.252, 0.007, 6.939], [-9.375, 3.257, 6.939], [-7.498, 6.508, 6.939], [-5.63, 1.084, 8.44], [-3.753, 4.334, 8.44], [-1.876, 7.584, 8.44], [-1.876, 1.084, 8.44], [0.0, 4.334, 8.44], [1.877, 7.584, 8.44], [-9.383, 1.084, 8.44], [-7.506, 4.334, 8.44], [-5.63, 7.584, 8.44], [-7.506, 0.0, 9.237], [-5.63, 3.25, 9.237], [-3.753, 6.501, 9.237], [-3.753, 0.0, 9.237], [-1.877, 3.25, 9.237], [0.0, 6.501, 9.237], [0.0, 0.0, 9.237], [1.877, 3.25, 9.237], [3.753, 6.501, 9.237], [-3.754, 2.165, 10.006], [-1.871, 5.417, 10.003], [0.007, 8.665, 9.969], [-0.004, 2.167, 10.013], [1.878, 5.425, 9.967], [3.748, 8.664, 9.969], [-7.503, 2.172, 10.012], [-5.629, 5.421, 10.005], [-3.749, 8.664, 10.012], [-1.862, 9.747, 11.496], [-5.646, 3.245, 11.53], [-3.742, 6.509, 11.528], [1.881, 9.75, 11.503], [-1.867, 3.229, 11.528], [-0.003, 6.498, 11.501], [5.623, 9.732, 11.496], [1.869, 3.256, 11.497], [3.757, 6.488, 11.502], [-3.757, 2.154, 12.339], [-1.865, 5.41, 12.332], [-0.005, 8.682, 12.271], [-0.018, 2.138, 12.421], [1.863, 5.398, 12.266], [3.773, 8.654, 12.272], [-7.52, 2.184, 12.418], [-5.632, 5.416, 12.338], [-3.727, 8.658, 12.418], [-5.637, 1.064, 12.956], [-3.748, 4.33, 12.849], [-1.8, 7.575, 12.978], [-1.919, 1.01, 12.98], [0.021, 4.335, 12.958], [1.875, 7.579, 12.875], [-9.387, 1.077, 12.778], [-7.544, 4.396, 12.98], [-5.644, 7.589, 12.955], [-9.503, 2.906, 14.678], [-6.497, 2.931, 14.954], [-9.245, 5.784, 14.921], [-1.209, 2.667, 14.934], [-3.778, 4.314, 15.43], [-6.195, 5.95, 15.002], [3.336, 8.595, 14.93], [-1.153, 5.61, 14.997], [-3.609, 7.362, 14.929], [-5.309, 9.815, 14.663], [0.247, 8.327, 14.926], [-7.741, 0.23, 14.656], [-3.959, 1.404, 15.0], [-8.15, 2.289, 17.509], [-5.09, 3.033, 17.674], [-7.34, 5.24, 17.613], [-11.121, 1.535, 17.502], [-2.025, 3.806, 17.672], [-4.234, 6.083, 17.671], [-6.323, 8.25, 17.477], [0.899, 4.532, 17.466], [-1.198, 6.922, 17.619], [-3.354, 9.097, 17.496], [1.843, 7.553, 17.559], [-0.304, 9.892, 17.468], [-2.824, 0.752, 17.623], [-9.855, 2.799, 20.203], [-6.824, 3.549, 20.203], [-8.989, 5.8, 20.203], [-1.627, 2.049, 20.203], [-3.792, 4.3, 20.203], [-5.958, 6.55, 20.203], [3.137, 8.8, 20.203], [-0.761, 5.05, 20.203], [-2.926, 7.3, 20.203], [-5.091, 9.55, 20.203], [0.105, 8.05, 20.203], [-7.69, 0.549, 20.203], [-4.658, 1.299, 20.203], [-8.123, 2.299, 22.766], [-5.092, 3.049, 22.766], [-7.257, 5.3, 22.766], [-11.154, 1.549, 22.766], [-2.06, 3.799, 22.766], [-4.225, 6.05, 22.766], [-6.391, 8.3, 22.766], [0.971, 4.55, 22.766], [-1.194, 6.8, 22.766], [-3.359, 9.05, 22.766], [1.837, 7.55, 22.766], [-0.328, 9.8, 22.766], [-2.926, 0.799, 22.766]]}, "structure_relaxed_by_DFT": {"cell_angstrom": [[5.63, 9.751, 0.0], [-11.259, 0.0, 0.0], [0.0, 0.0, 28.266]], "elements": ["Si", "Si", "Si", "Si", "Si", "Si", "Si", "Si", "Si", "Co", "Co", "Co", "Co", "Co", "Co", "Co", "Co", "Co", "Si", "Si", "Si", "Si", "Si", "Si", "Si", "Si", "Si", "Si", "Si", "Si", "Si", "Si", "Si", "Si", "Si", "Si", "Co", "Co", "Co", "Co", "Co", "Co", "Co", "Co", "Co", "Si", "Si", "Si", "Si", "Si", "Si", "Si", "Si", "Si", "Si", "Si", "Si", "Si", "Si", "Si", "Si", "Si", "Si", "Co", "Co", "Co", "Co", "Co", "Co", "Co", "Co", "Co", "Si", "Si", "Si", "Si", "Si", "Si", "Si", "Si", "Si", "Mg", "Mg", "Mg", "Mg", "Mg", "Mg", "Mg", "Mg", "Mg", "Mg", "Mg", "Mg", "Mg", "Mg", "Mg", "Mg", "Mg", "Mg", "Mg", "Mg", "Mg", "Mg", "Mg", "Mg", "Mg", "Mg", "Mg", "Mg", "Mg", "Mg", "Mg", "Mg", "Mg", "Mg", "Mg", "Mg", "Mg", "Mg", "Mg", "Mg", "Mg", "Mg", "Mg", "Mg", "Mg", "Mg", "Mg", "Mg", "Mg", "Mg", "Mg", "Mg"], "positions_angstrom": [[-3.748, 2.173, 5.5], [-1.872, 5.423, 5.5], [0.005, 8.673, 5.5], [0.005, 2.173, 5.5], [1.881, 5.423, 5.5], [3.758, 8.673, 5.5], [-7.501, 2.173, 5.5], [-5.625, 5.423, 5.5], [-3.748, 8.673, 5.5], [-5.623, 1.09, 6.154], [-3.746, 4.341, 6.154], [-1.869, 7.591, 6.154], [-1.869, 1.09, 6.154], [0.007, 4.341, 6.154], [1.884, 7.591, 6.154], [-9.376, 1.09, 6.154], [-7.499, 4.341, 6.154], [-5.623, 7.591, 6.154], [-7.498, 0.007, 6.939], [-5.622, 3.257, 6.939], [-3.745, 6.508, 6.939], [-3.745, 0.007, 6.939], [-1.869, 3.257, 6.939], [0.008, 6.508, 6.939], [-11.252, 0.007, 6.939], [-9.375, 3.257, 6.939], [-7.498, 6.508, 6.939], [-5.63, 1.084, 8.44], [-3.753, 4.334, 8.44], [-1.876, 7.584, 8.44], [-1.876, 1.084, 8.44], [0.0, 4.334, 8.44], [1.877, 7.584, 8.44], [-9.383, 1.084, 8.44], [-7.506, 4.334, 8.44], [-5.63, 7.584, 8.44], [-7.506, 0.0, 9.237], [-5.63, 3.25, 9.237], [-3.753, 6.501, 9.237], [-3.753, 0.0, 9.237], [-1.877, 3.25, 9.237], [0.0, 6.501, 9.237], [0.0, 0.0, 9.237], [1.877, 3.25, 9.237], [3.753, 6.501, 9.237], [-3.756, 2.165, 10.011], [-1.874, 5.416, 10.008], [0.004, 8.663, 9.977], [-0.006, 2.166, 10.025], [1.877, 5.423, 9.976], [3.747, 8.664, 9.977], [-7.505, 2.171, 10.025], [-5.631, 5.42, 10.01], [-3.751, 8.663, 10.025], [-1.864, 9.746, 11.489], [-5.655, 3.248, 11.508], [-3.746, 6.515, 11.507], [1.873, 9.748, 11.487], [-1.871, 3.228, 11.508], [-0.005, 6.499, 11.486], [5.614, 9.732, 11.49], [1.864, 3.263, 11.489], [3.748, 6.494, 11.487], [-3.769, 2.158, 12.348], [-1.87, 5.407, 12.343], [-0.006, 8.678, 12.285], [-0.02, 2.136, 12.459], [1.86, 5.406, 12.283], [3.759, 8.656, 12.285], [-7.528, 2.188, 12.456], [-5.634, 5.425, 12.348], [-3.729, 8.664, 12.46], [-5.644, 1.065, 12.923], [-3.756, 4.331, 12.815], [-1.806, 7.568, 12.947], [-1.931, 1.018, 12.945], [0.011, 4.331, 12.924], [1.871, 7.579, 12.856], [-9.389, 1.079, 12.747], [-7.54, 4.4, 12.948], [-5.646, 7.592, 12.923], [-9.516, 2.91, 14.67], [-6.499, 2.944, 14.923], [-9.234, 5.783, 14.908], [-1.214, 2.655, 14.918], [-3.779, 4.318, 15.387], [-6.193, 5.966, 14.956], [3.329, 8.617, 14.912], [-1.145, 5.6, 14.953], [-3.598, 7.364, 14.916], [-5.296, 9.804, 14.665], [0.232, 8.322, 14.91], [-7.746, 0.251, 14.668], [-3.974, 1.406, 14.959], [-8.16, 2.281, 17.5], [-5.095, 3.03, 17.627], [-7.352, 5.22, 17.533], [-11.107, 1.527, 17.505], [-2.02, 3.806, 17.627], [-4.232, 6.088, 17.627], [-6.31, 8.239, 17.442], [0.884, 4.529, 17.432], [-1.205, 6.942, 17.542], [-3.348, 9.108, 17.506], [1.848, 7.556, 17.499], [-0.296, 9.904, 17.443], [-2.796, 0.755, 17.55], [-9.848, 2.804, 20.108], [-6.817, 3.555, 20.108], [-8.982, 5.805, 20.108], [-1.62, 2.054, 20.108], [-3.786, 4.305, 20.108], [-5.951, 6.555, 20.108], [3.143, 8.805, 20.108], [-0.754, 5.055, 20.108], [-2.92, 7.305, 20.108], [-5.085, 9.555, 20.108], [0.112, 8.055, 20.108], [-7.683, 0.554, 20.108], [-4.652, 1.304, 20.108], [-8.116, 2.304, 22.671], [-5.085, 3.054, 22.671], [-7.25, 5.305, 22.671], [-11.148, 1.554, 22.671], [-2.054, 3.805, 22.671], [-4.219, 6.055, 22.671], [-6.384, 8.305, 22.671], [0.978, 4.555, 22.671], [-1.188, 6.805, 22.671], [-3.353, 9.055, 22.671], [1.844, 7.555, 22.671], [-0.321, 9.805, 22.671], [-2.92, 0.804, 22.671]]}, "work_of_adhesion_is_capped": "The calculated work to part is larger than the metal's own work of cohesion, so the work of adhesion is the latter. The work to part is the interface's, and a margin of under about 0.1 J/m² doesn't settle which would break first.", "notes_on_the_results": {"warnings": ["The first layer's atoms have moved sideways against one another by 0.5 Å in rms, so that layer has turned or rearranged under the rest of the film, and the results are for that structure. In PET-MAD this placing takes 1.62 J/m² to part, against a median of 1.62 for all 16.", "By PET-MAD's energies of known phases, these two would react, by 0.09 eV an atom. This is their contact before any new phase has grown."]}, "run_times": ["search of a film's placings with PET-MAD (133 atoms): 76 s on 16 vCPUs (AMD EPYC).", "r²SCAN+rVV10 relaxation of a slab, 5 runs (52 to 133 atoms): 27 to 307 s each on 16 vCPUs (AMD EPYC)."]}